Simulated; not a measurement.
{"formula": "SrGaZr2N4", "space_group": "Cmcm", "property": "electric field gradients and quadrupole couplings", "method": {"name": "r²SCAN", "program": "dft", "known_error": "In our tests on 74 crystals, 83 quadrupole couplings of various elements lay typically 10% from the measured ones, and within 25% four times in five, though small ones can be far off."}, "notes": ["The gradients are for atoms at rest. Vzz is the tensor's principal value of largest size. A coupling is the size of eQVzz/h, for the isotope's tabulated quadrupole moment Q (Stone, IAEA, INDC(NDS)-0833, 2021). A site's number counts its element's sites in the structure's order."], "caution": "Some of these results are doubtful; see the notes after them.", "values": {"sites": {"Sr": {"Vzz_1e21_V_per_m2": -2.3, "asymmetry": 0.21, "isotope": "87Sr", "quadrupole_coupling_size_MHz": 17.0, "highest_NQR_line_MHz": 2.82}, "Ga": {"Vzz_1e21_V_per_m2": 2.36, "asymmetry": 0.91, "Vzz_axis": "along b", "isotope": "69Ga", "quadrupole_coupling_size_MHz": 9.75, "highest_NQR_line_MHz": 5.5}, "Zr": {"Vzz_1e21_V_per_m2": 4.28, "asymmetry": 0.82, "isotope": "91Zr", "quadrupole_coupling_size_MHz": 18.2, "highest_NQR_line_MHz": 4.96}, "N1": {"Vzz_1e21_V_per_m2": 2.44, "asymmetry": 0.13, "isotope": "14N", "quadrupole_coupling_size_MHz": 1.21, "highest_NQR_line_MHz": 0.946}, "N2": {"Vzz_1e21_V_per_m2": 3.53, "asymmetry": 0.27, "isotope": "14N", "quadrupole_coupling_size_MHz": 1.74, "highest_NQR_line_MHz": 1.43}, "N3": {"Vzz_1e21_V_per_m2": 1.2, "asymmetry": 0.34, "isotope": "14N", "quadrupole_coupling_size_MHz": 0.591, "highest_NQR_line_MHz": 0.494}}}, "structure": {"cell": {"a": 3.297, "b": 11.336, "c": 11.366}, "sites": [["Sr", "4c", 0, 0.0981, 0.25], ["Ga", "4c", 0, 0.8285, 0.25], ["Zr", "8f", 0, 0.3709, 0.0397], ["N", "4a", 0, 0, 0], ["N", "4c", 0, 0.4203, 0.25], ["N", "8f", 0, 0.2659, 0.611]], "relaxed_in": "r²SCAN", "starting_structure": "a calculated one from the Alexandria database"}, "ground_state": {"method": "r²SCAN", "program": "dft", "energy_above_hull_meV_per_atom": 75, "magnetic_order": "none"}, "notes_on_the_results": {"notes": ["By Löwdin's projections, Ga's p orbital along the axis of Vzz holds 0.55 electrons, and the two across it 0.56 each on average. These counts move charge from anions to cations, so they compare only between sites with like neighbours, and to about 0.03 electron. In our tests an imbalance of under 0.2 electron followed the gradient poorly.", "At Sr, Zr, N1, N2 and N3, a coarser mesh of k-points may change the gradient by up to a quarter, or by 0.04 × 10²¹ V/m² where it is small.", "Where the asymmetry is near 1, Vzz's sign and axis say little."]}, "run_times": {"this_property": ["r²SCAN single point with electric field gradients, 2 runs (16 atoms): 8 s (450 k-points) and 16 s (882 k-points) on 16 vCPUs (AMD EPYC).", "r²SCAN single point (16 atoms, 450 k-points): 23 s on 16 vCPUs (Intel Xeon).", "Together these used 13 vCPU-minutes."]}}